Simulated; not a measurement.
{"formula": "AgMg2GaSe4", "space_group": "I-42m", "property": "Seebeck coefficient against doping and temperature", "of": {"carriers": "electrons"}, "method": {"name": "Boltzmann equation at a constant relaxation time, on HSE06's bands with spin–orbit coupling, as our own script fitted them to its levels and r²SCAN's", "program": "The DFT code and BoltzTraP2 26.3.1"}, "notes": ["BoltzTraP2 interpolated the bands from 115 k-points that symmetry leaves distinct, and misses further points near the edges by about 3 meV.", "Each mass is that of one parabolic band with as many electrons and the same conductivity or Seebeck coefficient.", "The values without an axis are for grains of all orientations side by side.", "While one sign of carrier conducts, the coefficient depends on how the relaxation time changes with energy, and not on its length. The second set of values has scattering in proportion to the density of states, which in doped crystals missed measurements by more, nearly always falling short, and sometimes had the wrong sign.", "The highest power factor is sought among the dopings of 10¹⁷ to 10²¹ per cm³ that give the coefficient the carriers' own sign, and leave the Fermi level within 0.5 eV of the gap.", "Doping only moves the Fermi level in the static crystal's bands, which is crude at 10²¹ per cm³. Phonon drag and polarons are left out, and whether the crystal can be so doped or so heated isn't calculated.", "The remaining notes are on the crystal's structure and ground state.", "r²SCAN+rVV10 puts Cu's and Ag's filled d levels too high, so such a compound's gap is typically 0.6 to 1.1 eV too narrow, and can close."], "caution": "Some of these results are doubtful; see the notes after them.", "values": {"net_doping_per_cm3": [1e+18, 1e+19, 1e+20, 1e+21], "seebeck_coefficient_microvolt_per_K": {"300 K": [-274, -107, -28, null], "600 K": [-364, -178, -55, null], "900 K": [-418, -227, -82, null]}, "seebeck_coefficient_with_scattering_by_density_of_states_microvolt_per_K": {"300 K": [-225, -72, -10, null], "600 K": [-311, -130, -21, null], "900 K": [-362, -173, -35, null]}, "seebeck_coefficient_by_axis_microvolt_per_K": {"a": {"300 K": [-274, -107, -28, null], "600 K": [-363, -178, -55, null], "900 K": [-418, -227, -82, null]}, "c": {"300 K": [-274, -107, -28, null], "600 K": [-364, -178, -55, null], "900 K": [-418, -228, -81, null]}}, "conductivity_over_relaxation_time_1e18_per_ohm_m_s": {"300 K": [0.15, 1.5, 11, null], "600 K": [0.14, 1.4, 11, null], "900 K": [0.14, 1.3, 11, null]}, "conductivity_over_relaxation_time_by_axis_1e18_per_ohm_m_s": {"a": {"300 K": [0.15, 1.5, 12, null], "600 K": [0.15, 1.4, 11, null], "900 K": [0.14, 1.3, 11, null]}, "c": {"300 K": [0.15, 1.4, 11, null], "600 K": [0.14, 1.4, 11, null], "900 K": [0.13, 1.3, 11, null]}}, "fermi_level_above_the_conduction_band_bottom_eV": {"300 K": [-0.01, 0.09, 0.38, null], "600 K": [-0.09, 0.06, 0.37, null], "900 K": [-0.18, 0.02, 0.35, null]}, "conductivity_mass_in_electron_masses": {"300 K": [0.19, 0.19, 0.25, null], "600 K": [0.2, 0.2, 0.25, null], "900 K": [0.21, 0.21, 0.26, null]}, "seebeck_mass_in_electron_masses": {"300 K": [0.18, 0.18, 0.2, null], "600 K": [0.18, 0.18, 0.2, null], "900 K": [0.19, 0.19, 0.2, null]}, "highest_power_factor_over_relaxation_time_1e10_W_per_m_K2_s": {"300 K": 1.7, "600 K": 4.6, "900 K": 8.2}, "doping_at_that_power_factor_per_cm3": {"300 K": 6e+18, "600 K": 2e+19, "900 K": 4e+19}, "seebeck_coefficient_at_that_power_factor_microvolt_per_K": {"300 K": -135, "600 K": -136, "900 K": -137}, "gap_of_these_bands_eV": 2.46}, "structure": {"cell": {"a": 5.987, "c": 11.27}, "sites": [["Ag", "2a", 0, 0, 0], ["Mg", "4d", 0, 0.5, 0.25], ["Ga", "2b", 0, 0, 0.5], ["Se", "8i", 0.2324, 0.2324, 0.3769]], "relaxed_in": "r²SCAN+rVV10", "starting_structure": "a calculated one, made by putting other elements into a structure from the Materials Project or the Crystallography Open Database and relaxing it with the learned potential PET-OMat"}, "ground_state": {"method": "r²SCAN+rVV10", "program": "dft", "energy_above_hull_meV_per_atom": 17, "magnetic_order": "none"}, "notes_on_the_results": {"notes": ["The bands are r²SCAN's, corrected by a fit to HSE06's own levels at 39 k-points. Near the edges the fit misses a point that is left out of it by about 2 meV, on average.", "The bands have a gap of 2.46 eV, against a gap of 1.97 eV in r²SCAN with spin–orbit coupling.", "Within 0.3 eV of their bottom, the conduction bands have minima at Γ (one valley).", "A null Seebeck coefficient at one doping is where the Fermi level would lie over 0.5 eV beyond the gap, which wasn't calculated."], "on_the_method": {"known_error": "In our only tests with gaps over 1 eV in r²SCAN, on three oxides and TiCoSb, whose gaps reach 2.2 eV, it fell short of all 14 measured coefficients, typically by a third."}}, "run_times": {"this_property": ["r²SCAN single point, 2 runs (8 atoms): 8 s (75 k-points) and 11 s (200 k-points) on 4 vCPUs.", "r²SCAN single point with band energies, 2 runs (8 atoms, 75 k-points): 9 s (bands at 3 k-points) and 18 s (bands at 49 k-points) on 4 vCPUs (AMD EPYC).", "r²SCAN+SOC single point with band energies, 3 runs (8 atoms, 75 k-points): from 17 s (bands at 27 k-points) to 33 s (bands at 104 k-points) on 16 vCPUs (AMD EPYC), summing to 70 s.", "r²SCAN+SOC single point with band energies, 3 runs (8 atoms, 75 k-points): from 24 s (bands at 3 k-points) to 39 s (bands at 5 k-points) on 4 vCPUs (AMD EPYC), summing to 91 s.", "Gaussian-process model of a hybrid's correction to the bands, 3 runs: 1 to 2 s each on 4 vCPUs (AMD EPYC), summing to 4 s.", "HSE06+SOC single point with band energies, 2 runs (8 atoms, 16 k-points, light settings): 3.3 min (bands at 15 k-points) and 3.7 min (bands at 19 k-points) on 16 vCPUs (AMD EPYC).", "BoltzTraP2, band interpolation and Boltzmann transport (8 atoms, 10 bands, 115 irreducible k-points): 7 s on 4 vCPUs (AMD EPYC).", "BoltzTraP2, band interpolation and search for valleys (8 atoms, 10 bands, 115 irreducible k-points): 9 s on 4 vCPUs (AMD EPYC).", "Together these used 2.4 vCPU-hours."]}}